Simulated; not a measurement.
{"formula": "La4Cu3MoO12", "space_group": "P2_1/m", "property": "magnetic ground state among collinear orders", "method": {"name": "r²SCAN+U (U = 3 eV on Cu and 2.7 eV on Mo)", "program": "dft", "known_error": "It can choose the wrong order, or give one to a crystal that really has none, and on three antiferromagnets of divalent Cu in our tests, r²SCAN with a U made the strongest coupling 1.3 to 1.9 times the measured one. Its competing phases and elements may have used one too. Put on one zero, their energies agreed within 0.13 meV per atom in nine of ten, but about one magnetic run in fifty ended in another state."}, "notes": ["The moments are spins alone, and a site's is that within a sphere whose radius is about 0.4 of its atom's shortest bond.", "A label such as Cu1 counts that element's sites, in the structure's order.", "In our tests on ten oxides and oxychlorides of divalent Cu, the gap in r²SCAN with a U missed measured ones by 0.4 eV on average, and was from 1.0 too narrow to 0.4 too wide."], "caution": "Some of these results are doubtful; see the notes after them.", "values": {"magnetic_order": "antiferromagnetic", "kind_of_order_is_decided_in_this_method": false, "net_moment_μB_per_formula_unit": 0.0, "site_moments_μB": {"Cu1": [0.6, -0.6], "Cu2": [0.62, -0.62], "Cu3": [0.62, -0.62], "O4": [0.14, -0.14], "O7": [0.05, -0.05], "O5": [0.05, -0.05], "O6": [0.05, -0.05]}, "list_of_orders": [{"order": "spins opposed in all of the Cu1–Cu2 pairs at 3.37 Å, all of the Cu1–Cu3 pairs at 4.31 Å, all of the Cu2–Cu3 pairs at 4.47 Å and none of the Cu1–Cu1 pairs at 5.87 Å", "energy_meV_per_magnetic_atom": -40}, {"order": "spins opposed in all of the Cu1–Cu2 pairs at 3.37 Å, all of the Cu1–Cu3 pairs at 4.31 Å, all of the Cu2–Cu3 pairs at 4.47 Å and half of the Cu1–Cu1 pairs at 5.87 Å", "energy_meV_per_magnetic_atom": -40}, {"order": "the ground state's order (spins opposed in all of the Cu1–Cu2 pairs at 3.37 Å, all of the Cu1–Cu3 pairs at 4.31 Å, none of the Cu2–Cu3 pairs at 4.47 Å and all of the Cu1–Cu1 pairs at 5.87 Å)", "energy_meV_per_magnetic_atom": -40}, {"order": "parallel spins", "energy_meV_per_magnetic_atom": 0}]}, "structure": {"cell": {"a": 6.884, "b": 10.947, "c": 7.93, "beta": 90.06}, "sites": [["La", "4f", 0.2386, 0.0005, 0.1303], ["La", "4f", 0.2501, 0.0009, 0.6201], ["Cu", "2e", 0.4589, 0.25, 0.3693], ["Cu", "2e", 0.8884, 0.25, 0.1589], ["Cu", "2e", 0.8913, 0.25, 0.5902], ["Mo", "2e", 0.419, 0.25, 0.8769], ["O", "2e", 0.287, 0.25, 0.0757], ["O", "2e", 0.2876, 0.25, 0.6786], ["O", "2e", 0.684, 0.25, 0.8747], ["O", "2e", 0.7454, 0.25, 0.3752], ["O", "4f", 0.0832, 0.5843, 0.8731], ["O", "4f", 0.0828, 0.585, 0.377], ["O", "4f", 0.4142, 0.0846, 0.3736], ["O", "4f", 0.4187, 0.0761, 0.8771]], "relaxed_in": "r²SCAN+U (U = 3 eV on Cu and 2.7 eV on Mo)", "starting_structure": "a measured one from the Crystallography Open Database"}, "ground_state": {"method": "r²SCAN+U", "program": "dft", "energy_above_hull_meV_per_atom": 16}, "notes_on_the_results": {"notes": ["By their coarse meshes of k-points, the list's energies can be several meV off.", "The crystal's relaxation began in space group Pm with 40 atoms in the primitive cell, and ended within 0.03 Å of the higher symmetry of space group P2_1/m.", "The magnetic order is undecided, since the lowest states are too close to rank with confidence. One of them has a net moment of 1.0 μB per formula unit, and the values are for another. Spins are opposed in all of the Cu1–Cu2 pairs at 3.40 Å and in none of the Cu2–Cu3 pairs at 3.42 Å. The spins form alternating (001) layers, 1.8 to 2.5 Å apart.", "No state is clearly lower than this one, of those found from 43 collinear starts. The list's distances and energies, per Cu, are from rougher runs with fewer k-points, on the structure relaxed from parallel spins. With the two compared states relaxed and with the full k-points, this state lies 42 meV per Cu below parallel spins. The list leaves out further states, from −40 up.", "By our own fit to the orders' energies, the couplings compete. So a non-collinear order, which this search leaves out, may be lower.", "The electrons with a U may settle in several states, and this is the lowest that a search found in this cell."]}}